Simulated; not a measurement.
{"formula": "MgTiIrAl", "space_group": "F-43m", "property": "quasiparticle band gap", "method": {"name": "G₀W₀ from r²SCAN, without phonons or spin–orbit coupling, but for the values that name the coupling", "program": "dft", "known_error": "In our tests on nine compounds of Fe, Co, Ni, Ru or Pt without moments, whose gaps are under 3 eV, G₀W₀ from r²SCAN missed the measured gap by 0.25 eV on average, and was usually too wide."}, "notes": ["For the gap with spin–orbit coupling, each band edge is moved as the coupling moves it in r²SCAN.", "The DFT code gives the quasiparticle levels, and our own scripts extrapolate them in plane waves and k-points and interpolate them onto a denser mesh of k-points."], "structure": {"cell": {"a": 6.215}, "sites": [["Mg", "4a", 0, 0, 0], ["Ti", "4c", 0.25, 0.25, 0.25], ["Ir", "4b", 0.5, 0.5, 0.5], ["Al", "4d", 0.75, 0.75, 0.75]], "relaxed_in": "r²SCAN", "starting_structure": "a calculated one from the Open Quantum Materials Database"}, "values": {"band_gap_eV": 1.29, "gap_type": "indirect", "valence_top_at": "L", "conduction_bottom_at": "X", "least_direct_gap_eV": 1.54, "least_direct_gap_at": "L", "numerical_error_eV": 0.06, "quasiparticle_weight_at_valence_top": 0.74, "quasiparticle_weight_at_conduction_bottom": 0.7, "gap_between_the_same_states_in_r²SCAN_eV": 1.11, "gap_between_the_same_states_with_bare_exchange_eV": 7.7, "band_gap_with_spin_orbit_eV": 1.22, "least_direct_gap_with_spin_orbit_eV": 1.47}, "ground_state": {"method": "r²SCAN", "program": "dft", "energy_above_hull_meV_per_atom": 7, "band_gap_eV": 1.11, "band_gap_with_spin_orbit_eV": 1.04, "magnetic_order": "none"}, "notes_on_the_results": {"notes": ["On 864 k-points, with the screening and the empty bands cut off at 100 eV, G₀W₀'s gap is an unconverged 1.41 eV. Extrapolating the mesh, from 343 and 864 points, changes that by −0.02 eV. Extrapolating the basis, by runs with harder PAW files and cutoffs of up to 600 eV on a coarser mesh, changes it by −0.10 eV. The numerical error is about ±0.06 eV, mostly from the basis."]}, "run_times": {"this_property": ["G₀W₀@r²SCAN quasiparticle energies with their ground state, 6 runs (4 atoms): from 6 s (2×2×2 k-mesh, 157 bands, 100 eV screening cutoff) to 82 s (2×2×2 k-mesh, 2,035 bands, 600 eV screening cutoff) on 4 vCPUs (Intel Xeon), summing to 3.3 min.", "G₀W₀@r²SCAN quasiparticle energies with their ground state (4 atoms, 864 k-points, 157 bands, 100 eV screening cutoff): 61 s on 16 vCPUs (Intel Xeon).", "r²SCAN single point with band energies, 2 runs (4 atoms, 6×6×6 k-mesh): 6 s (bands at 19 k-points) and 6 s (bands at 38 k-points) on 4 vCPUs (Intel Xeon).", "r²SCAN+SOC single point with band energies (4 atoms, 6×6×6 k-mesh, with a search for the band edges over many further k-points): 13 s on 4 vCPUs (Intel Xeon).", "Together these used 31 vCPU-minutes."]}}